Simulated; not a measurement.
{"defect": "a vacancy of In", "place": "3.7 Å into the InP from interface 1, the (001) interface of In₀.₅Ga₀.₅As under InP", "stack": "In₀.₅Ga₀.₅As on InP(001)", "series": ["the In vacancy in a stack of In₀.₅Ga₀.₅As on InP(001), by its depth at interface 1, the (001) interface of In₀.₅Ga₀.₅As under InP"], "model": "The clean cell has 192 atoms and is 11.8 × 11.8 Å in the plane. It repeats 19 Å of In₀.₅Ga₀.₅As and 16 Å of InP, with no vacuum. The cell is a coherent (001) superlattice of 19 Å of In₀.₅Ga₀.₅As and 16 Å of InP, with InP's r²SCAN lattice constant in the plane (a = 5.907 Å). The In₀.₅Ga₀.₅As is stretched by 0.3%. An alloy is ordered, so that each site's four neighbours have their sublattice's mean composition, and its band edges differ somewhat from a random one's. Both interfaces have In–As bonds. It was built from the ideal lattices, and r²SCAN relaxed its atoms and its period.", "method": "Plane-wave PAW DFT in our DFT code, with waves that fade out about a cutoff of 510 eV and end at 561, the one k-point (¼, ¼, ¼) and 0.01 eV of Gaussian smearing. The meta-GGA r²SCAN and the screened hybrid HSE06 each relaxed all the atoms, at a fixed lattice. The learned potential PET-MAD, which knows no charge, relaxed 70 starts near this site and proposed 32 forms. Rough neutral single points, and then the relaxed states' orbitals, suggested which charges could be stable with the Fermi level between about -0.5 and 1.2 eV on HSE06's scale below. No charge past ±4 was tried, nor past ±2 in a cell that differs from the clean one only by an O atom or an added H. r²SCAN relaxed the likeliest forms, and some that were built by rule, with the charge +1, 0, −1, −2 or −3. In each charge that it held, it also relaxed any new form among the lowest two that another learned potential found from those forms and 32 or more distortions. That search had two rounds, whose starts and forms are counted together, repeats included. The second had more and other distortions, and handed up to twice as many forms to r²SCAN. HSE06 relaxed the lowest of them and further starts, with the charge +1, 0, −1, −2 or −3. Each charge's lowest state was then solved again, in every functional, with a free spin and a search for lower electronic states. A charge counts only if it stays at the defect. Its periodic images are removed by this study's own solution of Komsa and Pasquarello's model, with a Gaussian charge and a fitted dipole between layers of calculated permittivity, lined up at the far atoms. As a check, HSE06 relaxed each state again in a cell of twice the area, without that search. A layer's band edges are calculated apart, in the same functional on a k-mesh, and lined up by the potential at its inner atoms. They are the bulk material's, and lack a thin layer's confinement, though a monolayer's are those of the lone sheet. A crystal's have r²SCAN's shift from spin–orbit coupling, which nothing else has, and a glass's lie in the tails of its bands. No energy has vibrations or temperature.", "known_errors": "Against 10 measured levels of dangling bonds at Si and SiC under SiO₂, HSE06 was 0.58 eV off on average (28% of the gap). That failed our check, as it did no better between like cases than predicting no change. On Si its +1/0 levels were on average 0.31 eV too low (28%), and its 0/−1 levels 0.13 eV too high (12%). On SiC those of a C adatom over a second-layer C, which may not be the measured centre, were 2.01 eV too high (62%). Against 46 measured levels of main-group defects in bulk crystals, placed in the middle of such stacks' channels, HSE06 gave a value for 43, and was 0.13 eV off on average (7% of the gap). That missed our marks, but beat predicting no change between like cases. Against 24 measured levels of transition metals placed likewise, HSE06 was 0.18 eV off on average (13% of the gap). That passed our check. Against 7 measured valence offsets of heterojunctions, HSE06 was 0.12 eV off on average (23% of their size). That missed our marks, but beat predicting no change between like cases. HSE06's isotropic hyperfine couplings were a median of 22% from 9 measured ones. That missed our marks, but beat predicting no change between like cases. This stack's HSE06 barrier for holes from In₀.₅Ga₀.₅As into InP, as a mean over its interfaces, is 0.11 eV (33%) over the median of 3 laboratories' measurements. A 4×4 k-mesh moved r²SCAN's formation energies of seven defects by up to 0.03 eV (about 1%) in a stack on Si that is 12 Å wide, and a Si vacancy's by 0.18 eV (about 5%) in one of 11 Å. The search for forms had one round unless the method says two, and it can miss a lower one, above all in a glass. After one round, a harder search put some charge over 0.1 eV lower in r²SCAN in 18 of 70 random defects, by 0.55 eV on average (19% of those formation energies) and up to 1.3. After two, a third round did so in 8 of 50 others, by 0.47 eV on average (23% of those formation energies) and up to 1.0. A state with fewer than two unpaired electrons had our DFT code's light search for lower electronic states, and its standard one lowered none of 180 such states. In 139 defects, VASP's r²SCAN levels on the same structures differed by 0.02 eV on average (0.8% of the first layer's HSE06 gap).", "notes": ["In HSE06's charge +1, 0 and −1 a neighbouring P has moved into the vacant site and left its own, which makes another defect. So a level between such a charge and another joins two different defects.", "A cell of twice the area moves HSE06's energy of charge −1 by +0.18 eV, so the values aren't converged to better than that.", "At a level outside the gap of In₀.₅Ga₀.₅As, one of the two charges would in time give its carrier to those bands. It stays at the defect here, since this thin cell's gap is wider or its own atoms hold it."], "conventions": "Edges, levels and orbitals count from each functional's own valence edge of In₀.₅Ga₀.₅As, where that layer comes nearest to the defect. A formation energy has the Fermi level there, and exchanges atoms with tetragonal In. A solid element has its r²SCAN structure, a dense k-mesh, and no spin unless it's Cr, Mn, Fe, Co or Ni. A hybrid's energy for a metal is a doubtful zero, as the program often warned there of an unstable state, and its search lowered Co and Ni by 0.1 to 0.3 eV an atom. Atoms keep their numbers in the clean stack. The near atoms' places count from the defect's centre, with z across the layers. Each is at its periodic image nearest that, so a bond may cross the cell's edge. An IAO charge is an atom's charge in our DFT code's intrinsic atomic orbitals. A distortion includes any shift of whole layers against each other, which so small a cell can exaggerate.", "the_site_in_the_clean_stack_in_HSE06": {"atoms": [{"atom": "In127", "bonds_angstrom": ["P 2.558", "P 2.558", "P 2.563", "P 2.563"], "bond_angles_degrees": [108.7, 109.2, 109.2, 109.5, 109.5, 110.7], "iao_charge": 0.32}], "distances_between_its_neighbours_angstrom": [4.16, 4.17, 4.17, 4.18, 4.18, 4.22]}, "band_edges_eV": {"HSE06": {"In₀.₅Ga₀.₅As": {"valence": 0.0, "conduction": 0.51}, "InP": {"valence": -0.46, "conduction": 0.86}}, "HISS": {"In₀.₅Ga₀.₅As": {"valence": 0.0, "conduction": 0.83}, "InP": {"valence": -0.5, "conduction": 1.2}}, "TASK": {"In₀.₅Ga₀.₅As": {"valence": 0.0, "conduction": 0.82}, "InP": {"valence": -0.47, "conduction": 1.32}}, "r²SCAN": {"In₀.₅Ga₀.₅As": {"valence": 0.0, "conduction": 0.19}, "InP": {"valence": -0.42, "conduction": 0.58}}, "G₀W₀ from HSE06, in the bulk crystal, on HSE06's scale, with no like correction to the defect's levels": {"known_error": "G₀W₀'s edges aren't shown to be better than the hybrids'. It has no vertex terms or vibrations, its gap of Si is 1.41 eV, or 26% over the 1.12 measured at room temperature, and a start from r²SCAN made seven crystals' gaps 6 to 15% narrower.", "In₀.₅Ga₀.₅As": {"valence": -0.54, "conduction": 0.13}, "InP": {"valence": -1.03, "conduction": 0.44}}}, "lowest held charges as the Fermi level rises through the gap of In₀.₅Ga₀.₅As": {"HSE06": ["+1"], "HISS": ["+1", "−2", "−3"], "TASK": ["+1", "−3"], "r²SCAN": ["+1"]}, "charge_transition_levels": [{"charges": "+1/0", "eV": {"HSE06": 0.71, "HISS": 0.91, "TASK": 0.56, "r²SCAN": 0.45}, "against In₀.₅Ga₀.₅As": {"over the conduction edge": ["HSE06", "HISS", "r²SCAN"], "in the gap": ["TASK"]}, "in_HSE06": {"both_charges_can_be_the_lowest": false, "mass_weighted_distortion_angstrom_root_u": 25.6, "note": "The two charges differ in their bonds, so the distortion and any relaxation energy include that rebonding, which may have a barrier.", "from the edges of In₀.₅Ga₀.₅As, eV": {"over_valence": 0.71, "under_conduction": -0.19}, "from the edges of InP, eV": {"over_valence": 1.17, "under_conduction": 0.15}, "at the fixed atoms of charge +1": {"vertical_level_eV": 1.22, "relaxation_energy_eV": 0.51}, "at the fixed atoms of charge 0": {"vertical_level_eV": 0.33, "relaxation_energy_eV": 0.37}, "eV in a cell of twice the area": 0.62}}, {"charges": "+1/−3", "eV": {"HSE06": 0.59, "HISS": 0.73, "TASK": 0.43, "r²SCAN": 0.35}, "against In₀.₅Ga₀.₅As": {"over the conduction edge": ["HSE06", "r²SCAN"], "in the gap": ["HISS", "TASK"]}, "in_HSE06": {"both_charges_can_be_the_lowest": true, "mass_weighted_distortion_angstrom_root_u": 18.1, "note": "The two charges differ in their bonds, so the distortion and any relaxation energy include that rebonding, which may have a barrier.", "from the edges of In₀.₅Ga₀.₅As, eV": {"over_valence": 0.59, "under_conduction": -0.08}, "from the edges of InP, eV": {"over_valence": 1.06, "under_conduction": 0.26}, "eV in a cell of twice the area": 0.56}}, {"charges": "0/−1", "eV": {"HSE06": 0.72, "HISS": 0.93, "TASK": 0.7, "r²SCAN": 0.49}, "against In₀.₅Ga₀.₅As": {"over the conduction edge": ["HSE06", "HISS", "r²SCAN"], "in the gap": ["TASK"]}, "in_HSE06": {"both_charges_can_be_the_lowest": false, "mass_weighted_distortion_angstrom_root_u": 3.6, "from the edges of In₀.₅Ga₀.₅As, eV": {"over_valence": 0.72, "under_conduction": -0.2}, "from the edges of InP, eV": {"over_valence": 1.18, "under_conduction": 0.14}, "at the fixed atoms of charge 0": {"vertical_level_eV": 0.91, "relaxation_energy_eV": 0.19}, "at the fixed atoms of charge −1": {"vertical_level_eV": 0.5, "relaxation_energy_eV": 0.21}, "eV in a cell of twice the area": 0.84}}, {"charges": "−1/−2", "eV": {"HSE06": 0.47, "HISS": 0.31, "TASK": 0.04, "r²SCAN": 0.16}, "against In₀.₅Ga₀.₅As": {"in the gap": ["HSE06", "HISS", "TASK", "r²SCAN"]}, "in_HSE06": {"both_charges_can_be_the_lowest": false, "mass_weighted_distortion_angstrom_root_u": 24.3, "note": "The two charges differ in their bonds, so the distortion and any relaxation energy include that rebonding, which may have a barrier.", "from the edges of In₀.₅Ga₀.₅As, eV": {"over_valence": 0.47, "under_conduction": 0.04}, "from the edges of InP, eV": {"over_valence": 0.93, "under_conduction": 0.39}, "at the fixed atoms of charge −2": {"vertical_level_eV": -0.02, "relaxation_energy_eV": 0.49}, "eV in a cell of twice the area": 0.36}}, {"charges": "−2/−3", "eV": {"HSE06": 0.48, "HISS": 0.75, "TASK": 0.41, "r²SCAN": 0.29}, "against In₀.₅Ga₀.₅As": {"in the gap": ["HSE06", "HISS", "TASK"], "over the conduction edge": ["r²SCAN"]}, "in_HSE06": {"both_charges_can_be_the_lowest": false, "mass_weighted_distortion_angstrom_root_u": 4.7, "from the edges of In₀.₅Ga₀.₅As, eV": {"over_valence": 0.48, "under_conduction": 0.03}, "from the edges of InP, eV": {"over_valence": 0.95, "under_conduction": 0.38}, "at the fixed atoms of charge −2": {"vertical_level_eV": 0.87, "relaxation_energy_eV": 0.38}, "at the fixed atoms of charge −3": {"vertical_level_eV": 0.29, "relaxation_energy_eV": 0.19}, "eV in a cell of twice the area": 0.41}}], "U = E(q+1) + E(q−1) − 2E(q), in eV, by q": {"0": {"HSE06": 0.01, "HISS": 0.02, "TASK": 0.14, "r²SCAN": 0.04}, "−1": {"HSE06": -0.25, "HISS": -0.62, "TASK": -0.65, "r²SCAN": -0.32}, "−2": {"HSE06": 0.01, "HISS": 0.44, "TASK": 0.37, "r²SCAN": 0.13}}, "charge_states": [{"charge": "+1", "formation_energy_eV": {"HSE06": 3.07, "HISS": 3.58, "r²SCAN": 3.3}, "in_HSE06": {"net_spin_moment_mu_B": 0, "atoms": [{"atom": "P135", "bonds_angstrom": {"P132": 2.252, "In121": 2.587, "In137": 2.633, "In143": 2.634}, "bond_angles_degrees": [103.1, 107.0, 107.7, 109.8, 111.1, 117.1], "iao_charge": -0.19, "iao_charge_in_the_clean_stack": -0.32}, {"atom": "P132", "bonds_angstrom": {"P135": 2.252, "P120": 2.27, "P115": 2.272}, "bond_angles_degrees": [107.0, 107.1, 108.7], "iao_charge": 0.11, "iao_charge_in_the_clean_stack": -0.32}, {"atom": "P115", "bonds_angstrom": {"P132": 2.272, "In111": 2.604, "In107": 2.635, "In123": 2.644}, "bond_angles_degrees": [101.3, 107.0, 107.9, 110.4, 112.0, 117.1], "iao_charge": -0.19, "iao_charge_in_the_clean_stack": -0.32}, {"atom": "P120", "bonds_angstrom": {"P132": 2.27, "In105": 2.592, "In122": 2.635, "In112": 2.642}, "bond_angles_degrees": [103.1, 106.9, 107.7, 110.1, 112.1, 116.0], "iao_charge": -0.19, "iao_charge_in_the_clean_stack": -0.32}, {"atom": "In124", "bonds_angstrom": {"P134": 2.597, "P118": 2.606, "P116": 2.666, "In139": 3.129}, "bond_angles_degrees": [95.6, 99.2, 99.6, 101.6, 104.2, 150.4], "iao_charge": 0.17, "iao_charge_in_the_clean_stack": 0.31}, {"atom": "In139", "bonds_angstrom": {"P150": 2.581, "P133": 2.603, "P147": 2.656, "In124": 3.129}, "bond_angles_degrees": [96.9, 100.0, 100.4, 100.4, 105.7, 148.5], "iao_charge": 0.19, "iao_charge_in_the_clean_stack": 0.32}, {"atom": "In144", "bonds_angstrom": {"P148": 2.494, "P152": 2.505, "P136": 2.509}, "bond_angles_degrees": [111.9, 117.0, 117.3], "iao_charge": 0.39, "iao_charge_in_the_clean_stack": 0.32}], "distances_across_the_defect_angstrom": {"P135–P132": 2.25, "P132–P120": 2.27, "P132–P115": 2.27, "P135–P120": 3.63, "P135–P115": 3.64, "P115–P120": 3.69}, "new_bonds_angstrom": {"P115–P132": 2.27, "P120–P132": 2.27, "In124–In139": 3.13, "P132–P135": 2.25}, "broken_bonds_angstrom": {"In124–P132": 4.0, "P132–In139": 4.03, "P132–In144": 4.53}, "largest_move_of_a_host_atom_angstrom": {"within 5 Å": 2.63, "beyond": 0.21}, "localised_orbitals": [{"eV": 1.92, "spin": "both", "filling": 0.0, "share_on_the_near_atoms": 0.47, "largest_shares": {"P132": 0.11, "P115": 0.06, "In107": 0.05, "P135": 0.04}}], "included_correction_for_periodic_images_eV": 0.03, "near_atoms_angstrom": {"P132": [0.05, 0.06, -0.01], "P120": [1.41, -1.19, -1.33], "P115": [-1.2, 1.43, -1.33], "P135": [1.39, 1.38, 1.24], "In124": [-2.87, -2.63, 0.47], "In139": [-2.91, -0.41, 2.68], "In112": [-0.04, -2.83, -2.82], "In107": [-2.85, 0.01, -2.8], "In143": [-0.07, 2.82, 2.89], "In137": [2.89, -0.04, 2.86], "In122": [2.92, -2.83, 0.07], "In123": [-2.88, 2.9, 0.08], "In105": [2.99, 0.13, -2.91], "In111": [0.09, 3.01, -2.94], "In121": [2.96, 3.0, -0.03], "In144": [0.09, -3.18, 3.16], "P116": [-1.52, -4.18, -1.23], "P147": [-1.56, 1.25, 4.25], "P118": [-4.33, -1.47, -1.34], "P133": [-4.37, 1.39, 1.5], "P152": [1.44, -1.48, 4.41], "P136": [1.47, -4.42, 1.47], "P131": [-1.46, 4.44, 1.49], "P134": [-4.44, -4.42, 1.51], "P150": [-4.46, -1.53, 4.41], "P148": [-1.56, -4.51, 4.47]}}, "change of HSE06's formation energy in a cell of twice the area, eV": 0.15, "higher_forms_without_the_electronic_search": {"HSE06": [{"eV_higher": 0.04, "net_spin_moment_mu_B": 0, "new_bonds_angstrom": {"In107–In123": 3.05, "P115–P120": 2.26, "P115–P132": 2.27, "P115–P135": 2.26}, "broken_bonds_angstrom": {"In107–P115": 3.98, "In111–P115": 4.68, "P115–In123": 4.04}}], "r²SCAN": [{"eV_higher": 0.06, "net_spin_moment_mu_B": 0, "new_bonds_angstrom": {"In107–In123": 3.04, "P115–P120": 2.27, "P115–P132": 2.27, "P115–P135": 2.27}, "broken_bonds_angstrom": {"In107–P115": 3.96, "In111–P115": 4.65, "P115–In123": 4.02}}, {"eV_higher": 0.11, "net_spin_moment_mu_B": 0, "new_bonds_angstrom": {"In112–In122": 3.07, "P115–P120": 2.27, "P120–P132": 2.28, "P120–P135": 2.27}, "broken_bonds_angstrom": {"In105–P120": 4.57, "In112–P120": 4.0, "P120–In122": 4.02}}]}}, {"charge": "0", "formation_energy_eV": {"HSE06": 3.78, "HISS": 4.49, "r²SCAN": 3.75}, "in_HSE06": {"net_spin_moment_mu_B": 1, "atoms": [{"atom": "P135", "bonds_angstrom": {"P115": 2.267, "In137": 2.589, "In143": 2.632, "In121": 2.66}, "bond_angles_degrees": [101.1, 106.8, 108.5, 109.9, 112.4, 116.9], "iao_charge": -0.2, "iao_charge_in_the_clean_stack": -0.32}, {"atom": "P132", "bonds_angstrom": {"P115": 2.268, "In144": 2.591, "In139": 2.631, "In124": 2.658}, "bond_angles_degrees": [101.0, 106.7, 108.4, 110.3, 112.2, 116.9], "iao_charge": -0.2, "iao_charge_in_the_clean_stack": -0.32}, {"atom": "P115", "bonds_angstrom": {"P120": 2.257, "P135": 2.267, "P132": 2.268}, "bond_angles_degrees": [107.0, 107.0, 108.1], "iao_charge": 0.11, "iao_charge_in_the_clean_stack": -0.32}, {"atom": "P120", "bonds_angstrom": {"P115": 2.257, "In122": 2.592, "In105": 2.635, "In112": 2.647}, "bond_angles_degrees": [102.8, 108.5, 109.1, 109.1, 109.6, 116.8], "iao_charge": -0.18, "iao_charge_in_the_clean_stack": -0.32}, {"atom": "In107", "bonds_angstrom": {"P118": 2.586, "As101": 2.657, "As100": 2.703, "In123": 3.124}, "bond_angles_degrees": [96.4, 100.8, 101.9, 105.6, 106.3, 142.0], "iao_charge": 0.15, "iao_charge_in_the_clean_stack": 0.28}, {"atom": "In111", "bonds_angstrom": {"P119": 2.586, "As99": 2.66, "As103": 2.699, "In123": 3.253}, "bond_angles_degrees": [100.2, 100.3, 101.8, 104.0, 107.4, 140.2], "iao_charge": 0.16, "iao_charge_in_the_clean_stack": 0.29}, {"atom": "In123", "bonds_angstrom": {"P117": 2.6, "P133": 2.687, "P131": 2.697, "In107": 3.124, "In111": 3.253}, "iao_charge": 0.17, "iao_charge_in_the_clean_stack": 0.31}], "distances_across_the_defect_angstrom": {"P115–P120": 2.26, "P135–P115": 2.27, "P132–P115": 2.27, "P132–P120": 3.64, "P135–P120": 3.64, "P135–P132": 3.67}, "new_bonds_angstrom": {"In107–In123": 3.12, "In111–In123": 3.25, "P115–P120": 2.26, "P115–P132": 2.27, "P115–P135": 2.27}, "broken_bonds_angstrom": {"In107–P115": 4.07, "In111–P115": 4.13, "P115–In123": 3.95}, "largest_move_of_a_host_atom_angstrom": {"within 5 Å": 2.67, "beyond": 0.22}, "hirshfeld_spins": {"In111": 0.22, "In107": 0.17, "In123": 0.07, "P119": 0.06}, "hyperfine_couplings_MHz": [{"atom": "In111", "isotope": "In-115", "isotropic": 2682.0, "principal_values": [2619.5, 2628.5, 2798.0]}, {"atom": "In107", "isotope": "In-115", "isotropic": 2118.3, "principal_values": [2069.9, 2081.2, 2203.8]}, {"atom": "In123", "isotope": "In-115", "isotropic": -405.5, "principal_values": [-432.8, -420.9, -362.7]}, {"atom": "P119", "isotope": "P-31", "isotropic": 206.6, "principal_values": [189.2, 193.2, 237.3]}], "localised_orbitals": [{"eV": 0.35, "spin": "up", "filling": 1.0, "share_on_the_near_atoms": 0.45, "largest_shares": {"In111": 0.18, "In107": 0.14, "In123": 0.07, "P119": 0.05}}, {"eV": 0.94, "spin": "down", "filling": 0.0, "share_on_the_near_atoms": 0.43, "largest_shares": {"In111": 0.17, "In107": 0.14, "In123": 0.07, "P119": 0.05}}], "included_correction_for_periodic_images_eV": -0.01, "near_atoms_angstrom": {"P115": [0.07, -0.07, 0.06], "P120": [1.4, -1.41, -1.17], "P135": [1.42, 1.17, 1.39], "P132": [-1.18, -1.42, 1.39], "In123": [-2.71, 2.66, -0.55], "In107": [-2.97, 0.33, -2.62], "In105": [2.84, 0.08, -2.8], "In143": [-0.02, 2.84, 2.83], "In112": [-0.08, -2.83, -2.84], "In139": [-2.85, 0.01, 2.84], "In111": [-0.29, 2.98, -2.7], "In121": [2.92, 2.87, 0.0], "In124": [-2.87, -2.92, 0.0], "In122": [2.99, -2.99, 0.12], "In137": [3.01, -0.12, 2.97], "In144": [0.11, -3.02, 2.97], "P131": [-1.49, 4.22, 1.28], "P133": [-4.25, 1.48, 1.31], "As100": [-1.5, -1.18, -4.31], "As103": [1.24, 1.47, -4.33], "P119": [1.48, 4.38, -1.45], "P118": [-4.39, -1.48, -1.45], "P117": [-4.41, 4.39, -1.5], "As101": [-4.53, 1.42, -4.47], "As99": [-1.45, 4.57, -4.49]}}, "change of HSE06's formation energy in a cell of twice the area, eV": 0.06, "higher_forms_without_the_electronic_search": {"HSE06": [{"eV_higher": 0.15, "net_spin_moment_mu_B": 1, "new_bonds_angstrom": {"P115–P132": 2.28, "P120–P132": 2.27, "In124–In139": 3.08, "P132–P135": 2.25}, "broken_bonds_angstrom": {"In124–P132": 4.02, "P132–In139": 3.94, "P132–In144": 4.11}}], "r²SCAN": [{"eV_higher": 0.13, "net_spin_moment_mu_B": 1, "new_bonds_angstrom": {"P115–P132": 2.29, "P120–P132": 2.28, "In124–In139": 3.11, "P132–P135": 2.26}, "broken_bonds_angstrom": {"In124–P132": 4.02, "P132–In139": 3.88, "P132–In144": 4.1}}, {"eV_higher": 0.74, "net_spin_moment_mu_B": 1, "new_bonds_angstrom": {"In107–In123": 3.14, "In111–In123": 3.26, "P115–P120": 2.26, "P115–P132": 2.26, "P115–P135": 2.26}, "broken_bonds_angstrom": {"In107–P115": 5.18, "In111–P115": 5.24, "P115–In123": 5.06}}]}}, {"charge": "−1", "formation_energy_eV": {"HSE06": 4.49, "HISS": 5.43, "r²SCAN": 4.24}, "in_HSE06": {"net_spin_moment_mu_B": 0, "atoms": [{"atom": "P135", "bonds_angstrom": {"P115": 2.273, "In137": 2.586, "In143": 2.636, "In121": 2.674}, "bond_angles_degrees": [101.2, 106.6, 108.7, 109.8, 112.7, 116.7], "iao_charge": -0.2, "iao_charge_in_the_clean_stack": -0.32}, {"atom": "P132", "bonds_angstrom": {"P115": 2.272, "In144": 2.588, "In139": 2.635, "In124": 2.672}, "bond_angles_degrees": [101.3, 106.5, 108.8, 110.0, 112.6, 116.6], "iao_charge": -0.2, "iao_charge_in_the_clean_stack": -0.32}, {"atom": "P115", "bonds_angstrom": {"P120": 2.259, "P132": 2.272, "P135": 2.273}, "bond_angles_degrees": [107.0, 107.0, 108.3], "iao_charge": 0.12, "iao_charge_in_the_clean_stack": -0.32}, {"atom": "P120", "bonds_angstrom": {"P115": 2.259, "In122": 2.596, "In105": 2.643, "In112": 2.655}, "bond_angles_degrees": [102.9, 108.7, 108.9, 109.3, 109.4, 116.8], "iao_charge": -0.19, "iao_charge_in_the_clean_stack": -0.32}, {"atom": "In107", "bonds_angstrom": {"P118": 2.573, "As101": 2.69, "As100": 2.741, "In123": 2.951}, "bond_angles_degrees": [92.7, 100.5, 102.2, 106.5, 112.5, 137.6], "iao_charge": 0.1, "iao_charge_in_the_clean_stack": 0.28}, {"atom": "In111", "bonds_angstrom": {"P119": 2.582, "As99": 2.701, "As103": 2.753, "In123": 2.979}, "bond_angles_degrees": [95.3, 100.0, 101.9, 106.8, 111.2, 137.7], "iao_charge": 0.1, "iao_charge_in_the_clean_stack": 0.29}, {"atom": "In123", "bonds_angstrom": {"P117": 2.625, "P131": 2.786, "P133": 2.789, "In107": 2.951, "In111": 2.979}, "iao_charge": 0.13, "iao_charge_in_the_clean_stack": 0.31}], "distances_across_the_defect_angstrom": {"P115–P120": 2.26, "P132–P115": 2.27, "P135–P115": 2.27, "P132–P120": 3.64, "P135–P120": 3.64, "P135–P132": 3.68}, "new_bonds_angstrom": {"In107–In123": 2.95, "In111–In123": 2.98, "P115–P120": 2.26, "P115–P132": 2.27, "P115–P135": 2.27}, "broken_bonds_angstrom": {"In107–P115": 4.03, "In111–P115": 4.06, "P115–In123": 3.85}, "largest_move_of_a_host_atom_angstrom": {"within 5 Å": 2.66, "beyond": 0.24}, "localised_orbitals": [{"eV": 0.55, "spin": "both", "filling": 1.0, "share_on_the_near_atoms": 0.46, "largest_shares": {"In111": 0.16, "In107": 0.15, "In123": 0.09, "P119": 0.05}}], "included_correction_for_periodic_images_eV": -0.02, "near_atoms_angstrom": {"P115": [0.06, -0.07, 0.05], "P135": [1.42, 1.18, 1.38], "P120": [1.4, -1.41, -1.18], "P132": [-1.19, -1.42, 1.38], "In123": [-2.61, 2.6, -0.71], "In107": [-3.02, 0.3, -2.52], "In111": [-0.31, 3.02, -2.56], "In105": [2.84, 0.09, -2.81], "In143": [-0.03, 2.85, 2.82], "In139": [-2.86, 0.02, 2.82], "In112": [-0.09, -2.84, -2.85], "In121": [2.95, 2.88, -0.01], "In124": [-2.88, -2.95, -0.01], "In137": [3.01, -0.11, 2.96], "In144": [0.11, -3.01, 2.96], "In122": [2.99, -2.99, 0.11], "P131": [-1.51, 4.21, 1.28], "P133": [-4.22, 1.51, 1.29], "As100": [-1.53, -1.17, -4.29], "As103": [1.21, 1.51, -4.29], "P119": [1.54, 4.42, -1.44], "P118": [-4.44, -1.56, -1.44], "P117": [-4.38, 4.37, -1.51], "As101": [-4.52, 1.37, -4.48], "As99": [-1.41, 4.56, -4.48]}}, "change of HSE06's formation energy in a cell of twice the area, eV": 0.18, "higher_forms_without_the_electronic_search": {"HSE06": [{"eV_higher": 0.57, "net_spin_moment_mu_B": 0}], "r²SCAN": [{"eV_higher": 0.22, "net_spin_moment_mu_B": 0}, {"eV_higher": 0.31, "net_spin_moment_mu_B": 0, "new_bonds_angstrom": {"P115–P135": 2.28, "P120–P135": 2.29, "In121–In137": 2.98, "P132–P135": 2.27, "In137–In143": 2.98}, "broken_bonds_angstrom": {"In121–P135": 3.95, "P135–In137": 3.72, "P135–In143": 4.04}}, {"eV_higher": 0.59, "net_spin_moment_mu_B": 0, "new_bonds_angstrom": {"P120–P132": 2.35}, "broken_bonds_angstrom": {"P132–In139": 3.95}}]}}, {"charge": "−2", "formation_energy_eV": {"HSE06": 4.96, "HISS": 5.74, "r²SCAN": 4.4}, "in_HSE06": {"net_spin_moment_mu_B": 1, "atoms": [{"atom": "P135", "bonds_angstrom": {"In143": 2.515, "In121": 2.517, "In137": 2.523}, "bond_angles_degrees": [100.7, 102.0, 102.4], "iao_charge": -0.35, "iao_charge_in_the_clean_stack": -0.32}, {"atom": "P132", "bonds_angstrom": {"In139": 2.514, "In124": 2.516, "In144": 2.523}, "bond_angles_degrees": [100.7, 102.0, 102.4], "iao_charge": -0.35, "iao_charge_in_the_clean_stack": -0.32}, {"atom": "P115", "bonds_angstrom": {"In107": 2.535, "In111": 2.543, "In123": 2.549}, "bond_angles_degrees": [113.6, 113.7, 114.7], "iao_charge": -0.16, "iao_charge_in_the_clean_stack": -0.32}, {"atom": "P120", "bonds_angstrom": {"In105": 2.501, "In112": 2.506, "In122": 2.523}, "bond_angles_degrees": [102.6, 103.5, 104.7], "iao_charge": -0.34, "iao_charge_in_the_clean_stack": -0.32}], "distances_across_the_defect_angstrom": {"P135–P132": 3.66, "P132–P120": 3.72, "P135–P120": 3.73, "P135–P115": 4.04, "P132–P115": 4.05, "P115–P120": 4.14}, "largest_move_of_a_host_atom_angstrom": {"within 5 Å": 0.31, "beyond": 0.06}, "hirshfeld_spins": {"P115": 0.64}, "hyperfine_couplings_MHz": [{"atom": "P115", "isotope": "P-31", "isotropic": 269.1, "principal_values": [34.0, 35.1, 738.2]}, {"atom": "In123", "isotope": "In-115", "isotropic": -109.0, "principal_values": [-114.5, -110.5, -101.9]}, {"atom": "P120", "isotope": "P-31", "isotropic": 50.8, "principal_values": [36.8, 37.1, 78.5]}, {"atom": "P117", "isotope": "P-31", "isotropic": 32.8, "principal_values": [10.0, 10.8, 77.8]}], "localised_orbitals": [{"eV": -0.19, "spin": "up", "filling": 1.0, "share_on_the_near_atoms": 0.54, "largest_shares": {"P132": 0.21, "P135": 0.16, "In124": 0.03}}, {"eV": -0.17, "spin": "down", "filling": 1.0, "share_on_the_near_atoms": 0.52, "largest_shares": {"P132": 0.18, "P135": 0.17, "In124": 0.03, "In121": 0.03}}, {"eV": 0.01, "spin": "down", "filling": 1.0, "share_on_the_near_atoms": 0.48, "largest_shares": {"P120": 0.19, "P132": 0.07, "P135": 0.07, "As98": 0.04}}, {"eV": 0.01, "spin": "up", "filling": 1.0, "share_on_the_near_atoms": 0.37, "largest_shares": {"P120": 0.17, "As98": 0.05, "As104": 0.05, "P114": 0.04}}, {"eV": 0.89, "spin": "down", "filling": 0.0, "share_on_the_near_atoms": 0.71, "largest_shares": {"P115": 0.54}}], "included_correction_for_periodic_images_eV": 0.12, "near_atoms_angstrom": {"P135": [1.27, 1.31, 1.32], "P132": [-1.31, -1.27, 1.32], "P120": [1.32, -1.35, -1.3], "P115": [-1.58, 1.6, -1.52], "In105": [2.9, -0.1, -2.79], "In137": [2.85, 0.08, 2.86], "In144": [-0.08, -2.85, 2.86], "In122": [2.87, -2.87, -0.01], "In121": [2.87, 2.87, 0.16], "In124": [-2.87, -2.87, 0.16], "In112": [0.1, -2.91, -2.83], "In143": [0.08, 2.87, 2.9], "In139": [-2.87, -0.09, 2.9], "In107": [-2.95, -0.05, -2.87], "In111": [0.05, 2.96, -2.92], "In123": [-2.96, 2.96, 0.13], "P131": [-1.45, 4.44, 1.53]}}, "change of HSE06's formation energy in a cell of twice the area, eV": 0.07, "higher_forms_without_the_electronic_search": {"r²SCAN": [{"eV_higher": 1.04, "net_spin_moment_mu_B": 1, "new_bonds_angstrom": {"In107–In123": 2.95, "In111–In123": 2.98, "P115–P132": 2.25, "P115–P135": 2.25}, "broken_bonds_angstrom": {"In107–P115": 3.9, "In111–P115": 3.93, "P115–In123": 3.25}}, {"eV_higher": 1.08, "net_spin_moment_mu_B": 1, "new_bonds_angstrom": {"P120–P135": 2.3, "P132–P135": 2.31}, "broken_bonds_angstrom": {"In121–P135": 3.53, "P135–In143": 3.54}}, {"eV_higher": 1.2, "net_spin_moment_mu_B": 1, "new_bonds_angstrom": {"P115–P132": 2.32, "P120–P132": 2.3, "In124–In139": 2.96, "P132–P135": 2.27, "In139–In144": 2.98}, "broken_bonds_angstrom": {"In124–P132": 4.02, "P132–In139": 3.72, "P132–In144": 4.05}}]}}, {"charge": "−3", "formation_energy_eV": {"HSE06": 5.45, "HISS": 6.49, "r²SCAN": 4.7}, "in_HSE06": {"net_spin_moment_mu_B": 0, "atoms": [{"atom": "P135", "bonds_angstrom": {"In137": 2.511, "In143": 2.513, "In121": 2.522}, "bond_angles_degrees": [101.4, 101.4, 103.7], "iao_charge": -0.34, "iao_charge_in_the_clean_stack": -0.32}, {"atom": "P132", "bonds_angstrom": {"In139": 2.512, "In144": 2.513, "In124": 2.522}, "bond_angles_degrees": [101.4, 101.5, 103.7], "iao_charge": -0.34, "iao_charge_in_the_clean_stack": -0.32}, {"atom": "P115", "bonds_angstrom": {"In107": 2.501, "In111": 2.506, "In123": 2.507}, "bond_angles_degrees": [103.4, 104.0, 104.3], "iao_charge": -0.34, "iao_charge_in_the_clean_stack": -0.32}, {"atom": "P120", "bonds_angstrom": {"In105": 2.501, "In112": 2.506, "In122": 2.507}, "bond_angles_degrees": [103.3, 104.0, 104.3], "iao_charge": -0.34, "iao_charge_in_the_clean_stack": -0.32}], "distances_across_the_defect_angstrom": {"P135–P132": 3.66, "P132–P120": 3.7, "P135–P115": 3.7, "P132–P115": 3.72, "P135–P120": 3.72, "P115–P120": 3.83}, "largest_move_of_a_host_atom_angstrom": {"within 5 Å": 0.3, "beyond": 0.08}, "localised_orbitals": [{"eV": 0.02, "spin": "both", "filling": 1.0, "share_on_the_near_atoms": 0.6, "largest_shares": {"P132": 0.22, "P135": 0.2, "In124": 0.04, "In121": 0.03}}, {"eV": 0.17, "spin": "both", "filling": 1.0, "share_on_the_near_atoms": 0.56, "largest_shares": {"P135": 0.11, "P115": 0.1, "P120": 0.1, "P132": 0.1}}, {"eV": 0.35, "spin": "both", "filling": 1.0, "share_on_the_near_atoms": 0.47, "largest_shares": {"P120": 0.16, "P115": 0.16, "P114": 0.05, "P117": 0.05}}], "included_correction_for_periodic_images_eV": 0.28, "near_atoms_angstrom": {"P135": [1.29, 1.29, 1.33], "P132": [-1.29, -1.29, 1.33], "P115": [-1.34, 1.37, -1.27], "P120": [1.34, -1.37, -1.27], "In105": [2.88, -0.09, -2.78], "In107": [-2.88, 0.09, -2.78], "In111": [-0.09, 2.88, -2.82], "In112": [0.09, -2.89, -2.82], "In121": [2.86, 2.86, 0.14], "In124": [-2.86, -2.86, 0.14], "In144": [-0.08, -2.87, 2.86], "In143": [0.08, 2.87, 2.86], "In139": [-2.87, -0.08, 2.86], "In137": [2.87, 0.08, 2.86], "In122": [2.89, -2.89, -0.03], "In123": [-2.89, 2.89, -0.03], "P131": [-1.47, 4.42, 1.49]}}, "change of HSE06's formation energy in a cell of twice the area, eV": 0.0}], "to_add_to_HSE06's_formation_energies_eV": {"with In from InP that is in equilibrium with the element P": -0.67}, "agreement_of_the_functionals": {"formation_energies_of_one_sign": "5 of 5"}, "run_times": ["r²SCAN relaxation in our DFT code, 23 runs (191 to 192 atoms): 85 to 689 s each on 16 vCPUs (AMD EPYC, AMD EPYC 9755, Intel Xeon).", "search of the defect's forms with the learned potential PET-MAD, 2 runs (191 atoms): 130 to 215 s each on 16 vCPUs (AMD EPYC).", "r²SCAN single point with a search for lower states in our DFT code, 6 runs (191 to 192 atoms): 127 to 399 s each on 32 vCPUs (AMD EPYC, AMD EPYC 9755).", "r²SCAN rough single points on the proposed forms in our DFT code, 8 runs (191 atoms): 162 to 415 s each on 16 vCPUs (AMD EPYC, Intel Xeon).", "r²SCAN relaxation in our DFT code, 16 runs (191 atoms): 190 to 1,375 s each on 32 vCPUs (AMD EPYC, AMD EPYC 9755, Intel Xeon).", "relaxations with a learned potential, and not DFT, 10 runs (191 atoms): 5 to 12 s each on one shared H100.", "HSE06 relaxation in our DFT code, 7 runs (191 to 192 atoms): 245 to 970 s each on 32 vCPUs (AMD EPYC, Intel Xeon).", "HSE06 single point with a search for lower states in our DFT code (192 atoms): 58 s on one H200.", "HSE06 relaxation in our DFT code, 8 runs (191 to 384 atoms): 28 to 156 s each on one H100.", "HSE06 single point with a search for lower states in our DFT code, 12 runs (191 atoms): 58 to 77 s each on one H100.", "HISS single point with a search for lower states in our DFT code, 6 runs (191 to 192 atoms): 76 to 92 s each on one H100.", "TASK single point with a search for lower states in our DFT code, 5 runs (191 atoms): 17 to 22 s each on one H100.", "TASK single point with a search for lower states in our DFT code (192 atoms): 143 s on 32 vCPUs (AMD EPYC).", "r²SCAN relaxation in our DFT code (192 atoms): 13 s on one H100."]}